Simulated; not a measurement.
{"formula": "CdZn4Te5", "space_group": "P3m1", "property": "a calculation that gave no result", "of": {"calculation": "a search for hops corrected by DFT", "settings": {"ion": "Te", "by": "interstitial", "charge": 0, "directions": 1}}, "method": {"name": "a search for hops corrected by DFT, for the crystal as relaxed in r²SCAN+rVV10", "program": "UPET 0.3.1, and the DFT code"}, "notes": ["The remaining notes are on the crystal's structure and ground state.", "The gap in r²SCAN+rVV10 is typically 20 to 30% too narrow, by our tests.", "With spin–orbit coupling a gap in r²SCAN+rVV10 is usually too narrow, so it needn't be nearer the real one than the gap without."], "caution": "The crystal's structure or ground state is in some doubt; see the notes after the results.", "structure": {"cell": {"a": 4.34, "c": 35.983}, "sites": [["Cd", "1a", 0, 0, 0], ["Cd", "1a", 0, 0, 0.2073], ["Zn", "1a", 0, 0, 0.4069], ["Zn", "1a", 0, 0, 0.602], ["Zn", "1a", 0, 0, 0.7971], ["Zn", "1b", "1/3", "2/3", 0.1017], ["Zn", "1b", "1/3", "2/3", 0.3093], ["Zn", "1b", "1/3", "2/3", 0.5044], ["Zn", "1b", "1/3", "2/3", 0.6995], ["Zn", "1b", "1/3", "2/3", 0.8944], ["Te", "1a", 0, 0, 0.0779], ["Te", "1a", 0, 0, 0.2852], ["Te", "1a", 0, 0, 0.4802], ["Te", "1a", 0, 0, 0.6754], ["Te", "1a", 0, 0, 0.8705], ["Te", "1b", "1/3", "2/3", 0.1748], ["Te", "1b", "1/3", "2/3", 0.3827], ["Te", "1b", "1/3", "2/3", 0.5778], ["Te", "1b", "1/3", "2/3", 0.7729], ["Te", "1b", "1/3", "2/3", 0.9675]], "relaxed_in": "r²SCAN+rVV10", "starting_structure": "a calculated one from the Alexandria database"}, "ground_state": {"method": "r²SCAN+rVV10", "program": "dft", "energy_above_hull_meV_per_atom": 18, "magnetic_order": "none"}, "notes_on_the_results": {"notes": ["No barrier is given for interstitial Te in a neutral cell, since DFT didn't settle the saddle in 10 steps from the learned potential's structure. The search ran in the learned potential PET-MAD, in a supercell of 80 atoms that repeats every 8.7 Å, with the crystal's lattice held. The supercell is neutral, but its interstitial may pass charge to the crystal's bands, and a real one may be charged. As the potential relaxes it in this supercell, without DFT, the interstitial can rest in several forms. Form A is at (0.01, 0.28, 0.03), with 2 Cd at 2.77 to 3.02 Å, 1 Zn at 3.13 Å and 2 Te at 2.73 to 3.17 Å (2 atoms of Cd have moved up to 1.1 Å). Form B, which is 0.04 eV higher, is at (0.02, 0.27, 0.24), with 2 Cd at 2.78 to 2.99 Å, 1 Zn at 3.18 Å and 2 Te at 2.73 to 3.15 Å (2 atoms of Cd have moved up to 1.2 Å). Form C, which is 0.18 eV higher, is a pair of Te atoms 2.71 Å apart that share one Te1 site. Form D, which is 0.18 eV higher, is a pair of Te atoms 2.71 Å apart that share one Te2 site. Form E is 0.24 eV higher, F is 0.47 eV higher, G is 0.50 eV higher and H is 0.52 eV higher. In r²SCAN+rVV10, form B is the lowest, and form A is 0.07 eV higher, form E is 0.14 eV higher, form D is 0.29 eV higher and form C is 0.30 eV higher. Energies are counted from the interstitial's lowest form, and the potential's values, in the same supercell, are in brackets. Those values, all of the potential's other figures below and the lengths of the hops come from structures that the potential relaxed and DFT didn't. The potential's figures are counted from its own lowest form, which it puts 0.04 eV below the one that is lowest in r²SCAN+rVV10. The interstitial's hops calculated in r²SCAN+rVV10 are one from form C to form C, in which the interstitial only turns in place, 2 atoms moving by 0.76 and 0.76 Å, with its saddle at 0.50 eV (0.26); one from form C to form C, in which 3 atoms move together, by 1.46, 1.40 and 1.40 Å, at 1.00 eV (0.50). DFT's steps broke off before they had settled the saddle at 1.00 eV, so that energy is only the last step's, and is no result. The potential's own energies, on structures that it relaxed and DFT didn't, give 0.50 eV in this supercell. DFT has no energy for the saddle that limits the path, so none of its figures counts as a value. The potential's own figures are also in doubt, since the interstitial's forms shift against each other by 0.41 eV between supercells of 80 and 320 atoms. Within one search, any second potential only recalculates the energies, with no atom moved, and its figures aren't given here.", "The remaining notes are on the crystal's structure and ground state.", "The ground state's band edges weren't searched for again with spin–orbit coupling, so its gap with that may be too wide."]}, "run_times": {"this_calculation": ["The learned potential PET-MAD, relaxations and nudged elastic bands for an interstitial's hops, then single points of the smaller cell in PET-OMat (81 atoms, at least 25 paths, minima and saddles relaxed again with 321 atoms): 1.9 h on 16 vCPUs (AMD EPYC).", "The learned potential PET-MAD, finite-difference Hessian to precondition DFT's steps, 7 runs (81 atoms): 1.8 to 1.9 min each on 4 vCPUs (AMD EPYC), summing to 13 min.", "r²SCAN+rVV10 single point, 29 runs (81 atoms, 1 k-point, spin-polarised): 27 to 87 s each on 16 vCPUs, summing to 29 min.", "Together these used 39 vCPU-hours."]}}